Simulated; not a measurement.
{"formula": "CuScSeS", "space_group": "C2/m", "property": "refractive index and optical absorption", "method": {"name": "r²SCAN by independent particles, moved to HSE06's gap, without excitons, local fields, phonons or spin–orbit coupling", "program": "dft", "known_error": "In our tests on 54 crystals with direct gaps over 1.2 eV, it missed the refractive index measured below the gap by 3% on average, while Abbe numbers were about a quarter too high, and absorption near the edge was often only half the measured."}, "notes": ["The onsets share the error of HSE06's gap. In our tests on 80 compounds of Cu or Ag, HSE06 missed the measured gap by 0.35 eV on average, and was usually too narrow.", "The remaining notes are on the crystal's structure and ground state.", "r²SCAN puts Cu's and Ag's filled d levels too high, so such a compound's gap is typically 0.6 to 1.1 eV too narrow, and can close."], "caution": "Some of these results are doubtful; see the notes after them.", "structure": {"cell": {"a": 13.948, "b": 3.779, "c": 6.601, "beta": 115.74}, "sites": [["Cu", "4i", 0.0648, 0, 0.3909], ["Sc", "4i", 0.2534, 0, 0.2649], ["Se", "4i", 0.1269, 0, 0.8069], ["S", "4i", 0.3655, 0, 0.6914]], "relaxed_in": "r²SCAN", "starting_structure": "a calculated one, made by putting other elements into a structure from the Materials Project or the Crystallography Open Database and relaxing it with the learned potential PET-OMat"}, "values": {"refractive_index_at_long_wavelengths": 2.96, "electronic_permittivity": 8.74, "refractive_index_at_589_nm": 3.59, "refractive_index_at_589_nm_by_polarisation": {"at 9° from c": 3.47, "along b": 3.58, "nearly perpendicular to the bc plane": 3.72}, "birefringence_at_long_wavelengths": 0.099, "birefringence_at_589_nm": 0.254, "abbe_number": null, "onset_of_direct_absorption_at_1_per_μm_eV": 2.14, "onset_above_band_gap_eV": 0.47, "onset_of_direct_absorption_at_10_per_μm_eV": 2.41, "direct_absorption_at_589_nm_per_μm": 0.84, "efficiency_of_an_ideal_solar_cell_0.5_μm_thick_by_direct_absorption_percent": 16.1}, "ground_state": {"method": "r²SCAN", "program": "dft", "energy_above_hull_meV_per_atom": 1, "magnetic_order": "none"}, "notes_on_the_results": {"notes": ["Every transition is moved up by 0.66 eV, which makes the least direct gap 1.77 eV, as in HSE06. The band gap in HSE06 is 1.68 eV, and without phonons nothing is absorbed between the two.", "The transition across r²SCAN's least direct gap, at Γ, is forbidden or nearly so: its Kane energy 2|p|²/m is under 0.01 eV. The first transition at that point whose mean Kane energy is 1 eV or more lies 0.46 eV higher.", "Direct absorption that is under 1 per μm, but can still matter in a thick piece, begins at the least direct gap of 1.77 eV.", "Some polarisation reaches 1 per μm at 2.07 eV, and at 2.31 eV all of them do, a spread of 0.25 eV. The first polarisation lies nearly perpendicular to the bc plane and the last at 3° from c, 87° apart.", "Up to 9 eV, the mean ε₂, smoothed, has peaks of 11 at 2.8 eV, 11 at 4.2 eV and 6.7 at 7.5 eV.", "Light of 589 nm lies above the direct gap, so the index there is the real part of a complex one, which we haven't tested and which can change fast with the wavelength. The mean index rises by 0.9525 from 656 to 486 nm, for an Abbe number of 2.7, which doesn't count, since the crystal absorbs at or near those wavelengths.", "Sunlight (AM1.5G) offers 23.1 mA/cm² above the band gap of 1.68 eV, of which a film 500 nm thick on a mirror, with no reflection at its front, absorbs 12.8 by direct transitions. With only the radiative loss of a perfect absorber with that gap, a film's efficiency would be 16.1%."]}, "run_times": {"this_property": ["HSE06 single point with band energies (8 atoms, 108 k-points, bands at 3 k-points): 24 s on 16 vCPUs (AMD EPYC).", "r²SCAN single point with independent-particle optics, 2 runs (8 atoms, 120 k-points): 17 s (1 k-point for the optics, 22 empty bands) and 6.1 min (41 empty bands) on 4 vCPUs (AMD EPYC).", "Together these used 32 vCPU-minutes."]}}